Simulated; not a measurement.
{"material": "amorphous Si₇₈Ca₂₂ oxynitride with 65% N", "family": "silicate glasses and oxynitrides", "design": {"base": "Si", "second": "Ca", "second_percent": 22, "third": null, "third_percent": 0, "fourth": null, "fourth_percent": 0, "nitrogen": 65}, "nominal_atomic_percent": {"Ca": 9.39, "N": 37.26, "O": 20.06, "Si": 33.29}, "method": "One cell of this glass, which learned potentials quenched from the melt and DFT then relaxed. One cell's values scatter about the glass's. Springs kept the hot anions from pairing. So fast a quench leaves more disorder than a real glass has, and the composition may really crystallise or unmix. VASP then calculated the cells in r²SCAN+rVV10 at one k-point, without spin. A cell counts as relaxed if no force is over 0.15 eV/Å. A learned potential proposes how the ions follow a strain or a field, and directions in which it slides are pinned. That can leave one cell's modulus a fifth too high. The moduli are Voigt's averages, an upper bound. Neighbours are counted within 1.32 times the cation's usual distance to its three nearest anions, and their means are over the cations. The mean bond length averages each kind of bond's median. The formation energy is from the elements' crystals and molecules, whose runs had their own cutoff and k-meshes, with no correction. The electrons' responses are plain r²SCAN's. The spectrum is of independent electrons on a finer mesh, with the empty bands raised by HSE06's shift. Tauc's line is fitted where α is 30,000 to 200,000 per cm, and no gap is given where it ends well below the cells' lowest transitions. The index is at 633 nm, from ε∞ in a finite field, with that spectrum's dispersion.", "check_against_measurements": {"summary": "Against measurements on dense films and bulk glasses of oxides and oxynitrides, this method's mean error, and its root-mean-square error in a change, were: density 1% low and 5% (45 cases); Young's modulus 18% low and 21% (29 cases); index 1% high and 3% (34 cases); dielectric constant κ 3% low and 37% (76 cases); Tauc gap 13% low and 23% (31 cases, and 1 with no value). Over amorphous materials of all sorts, they were 1% high and 2% for 50 bond lengths, and 1% high and 13% for 53 coordination numbers. No formation energy or thermal conductivity was compared.", "properties": {"density": {"bar": "met", "least_change_taken_as_resolved": "12%"}, "Young's modulus": {"bar": "missed, with an error in a change of 21% (23% among films), against a bar of 11% and 64% for predicting no change", "least_change_taken_as_resolved": "26%"}, "refractive index": {"bar": "missed, with an error in a change of 4.1% among films, against a bar of 3.5% and 19% for predicting no change", "least_change_taken_as_resolved": "7%"}, "dielectric constant κ": {"bar": "missed, with an error in a change of 37% (45% among films), against a bar of 15% and 90% for predicting no change", "least_change_taken_as_resolved": "45%"}, "Tauc gap": {"bar": "missed, with an error in a change of 23%, against a bar of 9% and 39% for predicting no change", "least_change_taken_as_resolved": "26%"}, "mean bond length": {"bar": "missed, with an error in a change of 2.7% among films, against a bar of 2% and 22% for predicting no change", "least_change_taken_as_resolved": "4%"}, "mean coordination number": {"bar": "missed, with an error in a change of 13% (15% among films), against a bar of 10% and 69% for predicting no change", "least_change_taken_as_resolved": "17%"}}}, "atoms_in_the_cell": {"Ca": 10, "N": 38, "O": 21, "Si": 34}, "density_g_per_cm3": 2.953, "youngs_modulus_gpa": 160.815, "mean_coordination": 4.659, "mean_bond_length_angstrom": 1.996, "formation_energy_ev_per_atom": -1.835, "static_dielectric_constant": 9.843, "refractive_index": 1.899, "tauc_gap_ev": 4.532, "bulk_modulus_gpa": 103.911, "shear_modulus_gpa": 64.737, "electronic_dielectric_constant": 3.508, "hse06_gap_between_levels_at_gamma_ev": 4.119, "failures": [], "structure_from_the_learned_potential": {"cubic_cell_side_angstrom": 10.788, "positions_angstrom": {"Ca": [[4.654, 1.737, 5.57], [3.086, 4.218, 10.327], [9.056, 3.912, 9.973], [3.02, 9.585, 4.959], [3.811, 6.79, 3.161], [9.604, 10.431, 9.136], [1.964, 3.445, 3.5], [5.662, 9.706, 2.248], [6.02, 10.216, 8.443], [8.344, 5.62, 5.915]], "N": [[0.807, 0.162, 10.646], [7.308, 10.177, 10.715], [8.663, 5.834, 2.26], [9.295, 0.926, 1.302], [0.621, 7.789, 9.088], [0.707, 2.737, 0.771], [2.988, 3.391, 6.295], [6.464, 4.108, 2.313], [3.104, 10.153, 9.621], [6.226, 6.178, 8.014], [7.623, 7.288, 4.446], [8.285, 7.614, 9.789], [5.128, 1.28, 9.382], [10.633, 5.798, 5.44], [10.512, 2.162, 3.571], [9.336, 10.348, 6.9], [2.264, 2.136, 9.058], [4.138, 2.513, 2.735], [3.724, 0.248, 7.289], [1.444, 9.311, 7.113], [2.211, 1.079, 3.965], [10.105, 7.725, 2.651], [6.893, 1.023, 6.857], [1.729, 7.841, 3.879], [10.685, 6.313, 0.165], [0.415, 10.275, 2.544], [8.976, 2.858, 6.461], [9.672, 5.77, 8.138], [0.727, 1.338, 6.829], [0.558, 3.734, 7.507], [4.535, 5.783, 1.1], [1.81, 6.02, 7.253], [10.101, 1.963, 9.15], [0.801, 5.399, 2.718], [1.53, 8.606, 0.997], [3.505, 8.043, 7.769], [5.308, 3.32, 0.276], [6.946, 3.44, 8.579]], "O": [[5.885, 8.273, 6.598], [8.392, 3.782, 4.142], [6.25, 3.779, 6.332], [5.093, 8.313, 4.153], [7.561, 2.046, 10.452], [7.586, 8.278, 1.816], [4.546, 0.085, 3.765], [9.704, 9.212, 0.402], [7.131, 9.833, 5.075], [4.36, 4.343, 8.525], [4.37, 5.941, 6.264], [5.534, 7.629, 10.049], [8.449, 1.04, 4.617], [2.49, 5.44, 4.67], [3.169, 0.159, 1.445], [4.17, 8.377, 1.36], [2.805, 6.795, 10.322], [9.005, 3.456, 1.592], [0.288, 10.32, 4.938], [6.986, 5.439, 10.599], [6.505, 1.258, 1.848]], "Si": [[10.202, 2.363, 1.793], [6.462, 8.365, 5.01], [4.266, 7.217, 0.291], [1.274, 7.375, 10.638], [6.809, 6.703, 9.551], [8.443, 7.379, 2.991], [0.794, 8.586, 2.661], [7.322, 2.624, 7.068], [2.929, 5.094, 6.247], [4.905, 7.133, 7.254], [2.265, 10.104, 0.349], [0.777, 1.829, 10.099], [10.458, 10.505, 1.074], [7.683, 0.839, 0.73], [0.217, 10.488, 6.535], [0.639, 0.626, 3.789], [1.872, 2.637, 7.322], [5.773, 4.496, 7.835], [8.088, 4.328, 2.629], [0.198, 5.34, 7.054], [8.13, 8.772, 0.333], [1.738, 7.641, 7.73], [5.851, 4.841, 0.868], [5.556, 2.654, 1.9], [8.032, 0.112, 5.927], [2.954, 9.696, 7.955], [9.922, 6.857, 9.388], [10.349, 6.142, 1.89], [0.988, 6.238, 4.225], [3.476, 0.961, 2.891], [9.185, 2.465, 4.707], [10.293, 2.392, 7.518], [3.587, 0.964, 8.924], [6.111, 2.506, 9.797]]}}, "structure_relaxed_by_dft": {"cubic_cell_side_angstrom": 10.773, "positions_angstrom": {"Ca": [[4.649, 1.739, 5.565], [3.073, 4.2, 10.347], [9.082, 3.833, 9.961], [3.044, 9.577, 4.956], [3.796, 6.771, 3.143], [9.91, 10.114, 9.044], [1.976, 3.449, 3.571], [5.661, 9.722, 2.228], [6.076, 10.218, 8.468], [8.323, 5.617, 5.912]], "N": [[0.835, 0.14, 10.64], [7.247, 10.166, 10.75], [8.648, 5.833, 2.283], [9.285, 0.942, 1.312], [0.582, 7.781, 9.085], [0.662, 2.763, 0.706], [2.968, 3.389, 6.291], [6.432, 4.137, 2.314], [3.12, 10.127, 9.609], [6.237, 6.183, 7.98], [7.601, 7.277, 4.457], [8.276, 7.618, 9.779], [5.136, 1.28, 9.358], [10.612, 5.77, 5.455], [10.516, 2.177, 3.559], [9.314, 10.334, 6.861], [2.259, 2.11, 9.038], [4.117, 2.537, 2.739], [3.709, 0.256, 7.273], [1.405, 9.309, 7.139], [2.222, 1.08, 3.978], [10.092, 7.717, 2.665], [6.856, 1.031, 6.803], [1.726, 7.838, 3.894], [10.666, 6.289, 0.184], [0.434, 10.274, 2.531], [8.96, 2.846, 6.447], [9.634, 5.741, 8.147], [0.725, 1.339, 6.775], [0.529, 3.702, 7.557], [4.523, 5.804, 1.062], [1.788, 5.998, 7.269], [10.073, 1.828, 9.113], [0.801, 5.383, 2.746], [1.524, 8.579, 1.005], [3.476, 8.037, 7.719], [5.286, 3.325, 0.273], [6.93, 3.442, 8.555]], "O": [[5.864, 8.289, 6.588], [8.355, 3.766, 4.137], [6.229, 3.787, 6.309], [5.064, 8.297, 4.14], [7.55, 2.059, 10.435], [7.563, 8.263, 1.825], [4.559, 0.102, 3.765], [9.677, 9.216, 0.416], [7.11, 9.83, 5.021], [4.355, 4.374, 8.538], [4.362, 5.934, 6.272], [5.525, 7.635, 9.992], [8.462, 1.035, 4.588], [2.487, 5.452, 4.687], [3.182, 0.177, 1.448], [4.157, 8.408, 1.317], [2.795, 6.815, 10.265], [8.984, 3.47, 1.595], [0.312, 10.284, 4.902], [6.983, 5.434, 10.568], [6.507, 1.294, 1.858]], "Si": [[10.187, 2.384, 1.785], [6.438, 8.36, 4.997], [4.255, 7.235, 0.257], [1.26, 7.357, 10.631], [6.813, 6.7, 9.519], [8.428, 7.377, 3.002], [0.795, 8.583, 2.672], [7.301, 2.622, 7.043], [2.919, 5.092, 6.26], [4.898, 7.138, 7.249], [2.296, 10.066, 0.364], [0.763, 1.791, 10.062], [10.443, 10.509, 1.074], [7.681, 0.851, 0.726], [0.21, 10.477, 6.483], [0.651, 0.632, 3.775], [1.862, 2.623, 7.32], [5.762, 4.507, 7.817], [8.053, 4.334, 2.63], [0.179, 5.304, 7.073], [8.1, 8.775, 0.341], [1.714, 7.627, 7.725], [5.837, 4.85, 0.853], [5.538, 2.672, 1.903], [8.007, 0.114, 5.892], [2.952, 9.687, 7.941], [9.892, 6.814, 9.402], [10.331, 6.128, 1.913], [0.983, 6.24, 4.246], [3.482, 0.977, 2.894], [9.183, 2.469, 4.696], [10.26, 2.337, 7.51], [3.594, 0.959, 8.914], [6.1, 2.519, 9.781]]}}, "run_times": ["melt and quench on the learned potential PET-MAD-S 1.6 (with VASP's single points, to correct its pressure), 6 runs (96 to 103 atoms): 5,459 to 11,321 s each on 4 vCPUs (AMD EPYC).", "r²SCAN+rVV10 relaxation in VASP, 6 runs (96 to 103 atoms): 210 to 509 s each on 16 vCPUs (AMD EPYC, Intel Xeon).", "r²SCAN response to a field in VASP, 4 runs (96 to 103 atoms): 628 to 2,612 s each on 16 vCPUs (AMD EPYC, Intel Xeon).", "r²SCAN+rVV10 force constants in VASP, 4 runs (96 to 103 atoms): 321 to 464 s each on 16 vCPUs (AMD EPYC, Intel Xeon).", "r²SCAN+rVV10 elastic constants in VASP, 6 runs (96 to 103 atoms): 476 to 1,169 s each on 16 vCPUs (AMD EPYC, Intel Xeon).", "HSE06 levels in VASP, 4 runs (96 to 103 atoms): 105 to 141 s each on 16 vCPUs (AMD EPYC, Intel Xeon).", "r²SCAN optical spectrum in VASP, 4 runs (96 to 103 atoms): 351 to 578 s each on 16 vCPUs (AMD EPYC, Intel Xeon)."]}